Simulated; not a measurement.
{"series": "CH3C(CH2)O*, on the clean faces of conductors", "what_changes": "the face", "about": "These values are gathered from the members' own records, and the series may have further members that aren't given here. A pair of members is compared in the methods that have both. The methods disagree on it if two put it in opposite orders, each by more than any stated margin, and it's otherwise too close to tell if one is within that margin. Signs are counted likewise. A percentage is null where the mean size is within the margin. Agreement between methods doesn't show that they're right.", "quantities": [{"quantity": "the energy of 3 CH4(g) + H2O(g) → CH3C(CH2)O* + 4.5 H2(g), in eV", "methods_and_checks": ["Plane-wave PAW DFT. rev-vdW-DF2 made the structures and vibrations, from starts that learned potentials proposed, and r²SCAN+rVV10, optB88-vdW and RPBE are single points on those structures. optB88-vdW is close kin to rev-vdW-DF2, so their agreement shows little, and RPBE has no dispersion, so it binds large fragments too weakly. A star marks what is adsorbed. Each fragment is alone in its cell on a clean face, where a film that grows is crowded and rough. Energies are electronic, with no zero-point energy unless they say so. Against 9 binding energies of H, O and small molecules on Ru, Rh and Ir, derived from measurements, the mean absolute error was 0.33 eV (29% of the mean size) in rev-vdW-DF2, 0.49 (43%) in r²SCAN+rVV10, 0.33 (29%) in optB88-vdW and 0.29 (25%) in RPBE. In rev-vdW-DF2, all of them were too strong. RPBE's error is mostly that of NH₃ and two alkanes, which it binds too weakly or not at all. In rev-vdW-DF2, 7 differences between them of over 0.2 eV (0.61 on average) were 25% off, and 100% had the right sign. So rev-vdW-DF2 missed our pass mark (0.2 eV and 25%, with differences under 50% off and 85% right in sign). Trends between faces are barely tested. No measured case had a halogen, a precursor or a large ligand, or was on Mo or a compound."], "members": [{"member": "Cu(111)", "rev-vdW-DF2": 2.91, "r²SCAN+rVV10": 2.91, "optB88-vdW": 2.81, "RPBE": 4.32}, {"member": "Mo(110)", "rev-vdW-DF2": 0.99, "r²SCAN+rVV10": 1.17, "optB88-vdW": 0.97, "RPBE": 2.51}, {"member": "Ru(0001)", "rev-vdW-DF2": 1.78, "r²SCAN+rVV10": 1.91, "optB88-vdW": 1.8, "RPBE": 3.38}, {"member": "Ru(10-15)", "rev-vdW-DF2": 1.26, "r²SCAN+rVV10": 1.4, "optB88-vdW": 1.18, "RPBE": 2.55}, {"member": "TiN(100)", "rev-vdW-DF2": 1.72, "r²SCAN+rVV10": 1.82, "optB88-vdW": 1.51, "RPBE": 2.96}, {"member": "W(110)", "rev-vdW-DF2": 0.91, "r²SCAN+rVV10": 0.99, "optB88-vdW": 0.93, "RPBE": 2.42}], "agreement": {"margin": 0.05, "all methods but RPBE": {"on_each_member's_sign": {"agree": 6, "disagree": 0}, "on_each_pair's_order": {"agree": 14, "disagree": 0, "too_close_to_tell": 1}}, "all methods": {"on_each_member's_sign": {"agree": 6, "disagree": 0}, "on_each_pair's_order": {"agree": 13, "disagree": 0, "too_close_to_tell": 2}}, "r²SCAN+rVV10 against rev-vdW-DF2": {"on_each_member's_sign": {"agree": 6, "disagree": 0}, "on_each_pair's_order": {"agree": 15, "disagree": 0}, "mean_difference": 0.105, "mean_absolute_difference_as_percent_of_the_mean_size": 6.6, "mean_absolute_difference_in_changes_between_members_as_percent_of_their_mean_size": 8.7}, "optB88-vdW against rev-vdW-DF2": {"on_each_member's_sign": {"agree": 6, "disagree": 0}, "on_each_pair's_order": {"agree": 14, "disagree": 0, "too_close_to_tell": 1}, "mean_difference": -0.0617, "mean_absolute_difference_as_percent_of_the_mean_size": 4.7, "mean_absolute_difference_in_changes_between_members_as_percent_of_their_mean_size": 12.2}, "RPBE against rev-vdW-DF2": {"on_each_member's_sign": {"agree": 6, "disagree": 0}, "on_each_pair's_order": {"agree": 14, "disagree": 0, "too_close_to_tell": 1}, "mean_difference": 1.43, "mean_absolute_difference_as_percent_of_the_mean_size": 89.6, "mean_absolute_difference_in_changes_between_members_as_percent_of_their_mean_size": 20.2}}}]}